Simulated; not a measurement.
{"formula": "BaNdGaO4", "space_group": "P2_12_12_1", "property": "phonon spectrum", "method": {"name": "harmonic phonons by finite displacements in r²SCAN", "program": "Our DFT code for the forces and phonopy 4.13 for the interpolation, with our own scripts for the force constants and sums", "known_error": "In our tests of r²SCAN on insulators without moments, the highest optical frequency at Γ, without any longitudinal shift, was typically 1.3% from the measured one (91 crystals) and the entropy at 298 K 1.2% (62), with nine in ten within about 6 and 4%, but one soft polar mode was 30% too low."}, "notes": ["The force constants are from frozen waves at 8 distinct wavevectors, on a superlattice that is at least 11 Å across.", "The LO–TO splitting is from Born charges and ε∞ found by perturbation theory in our DFT code with r²SCAN.", "The optical frequencies at Γ are without the shift of the longitudinal modes.", "The sums over the modes are given whether or not the crystal survives to each temperature, and leave out anharmonicity and thermal expansion.", "The sums also lack the part of the 4f electrons that are held in the core.", "An instability between the calculated wavevectors could be missed, as could a weak one to a uniform strain.", "The Debye temperature is that of a Debye spectrum with the same mean frequency, and can lie far from the usual one, which rests on the sound waves.", "The dispersion's lines are in the reciprocal axes of the conventional cell, and run from Γ up to the wave that doubles the primitive cell. A point with * is interpolated, which is least sure for the lowest branches, and can make a real mode imaginary. At ζ = 0 the longitudinal modes have their shift for that direction.", "Wavevectors q are in the reciprocal axes of the conventional cell.", "Our tests of these vibrations against measurement had no crystal with a partly filled 4f shell in the core.", "The remaining notes are on the crystal's structure and ground state.", "Nd is calculated as trivalent, with its 4f electrons held in the core, so their moment and levels are left out. Its PAW file is pslibrary's, regenerated with an added f projector that was set by agreement with VASP.", "The gap in r²SCAN is usually too narrow, but the 4f levels that are left out, above all Pr's and Tb's, can really lie inside a wide gap, and make the real one narrower still."], "values": {"has_imaginary_modes": false, "highest_frequency_cm-1": 709, "optical_frequencies_at_gamma_cm-1": [65, 73, 74, 77, 81, 85, 89, 90, 92, 100, 106, 108, 113, 115, 119, 121, 122, 127, 130, 137, 140, 154, 157, 159, 162, 164, 167, 176, 184, 187, 187, 188, 196, 201, 202, 203, 209, 210, 220, 222, 230, 246, 248, 248, 260, 264, 264, 277, 284, 285, 304, 306, 307, 326, 329, 330, 344, 352, 372, 376, 387, 399, 409, 430, 432, 550, 553, 558, 566, 586, 607, 608, 616, 622, 631, 631, 671, 695, 695, 700, 706], "highest_longitudinal_frequency_at_gamma_cm-1": 709, "frequencies_at_zone_boundary_cm-1": {"q = (0, 0, 1/2)": [46, 46, 49, 49, 71, 71, 83, 83, 88, 88, 96, 96, 101, 101, 104, 104, 119, 119, 122, 122, 126, 126, 146, 146, 152, 152, 159, 159, 174, 174, 177, 177, 190, 190, 194, 194, 205, 205, 212, 212, 217, 217, 232, 232, 245, 245, 252, 252, 260, 260, 284, 284, 298, 298, 311, 311, 330, 330, 352, 352, 366, 366, 388, 388, 402, 402, 458, 458, 552, 552, 566, 566, 594, 594, 614, 614, 627, 627, 679, 679, 697, 697, 705, 705], "q = (0, 1/2, 0)": [52, 52, 63, 63, 74, 74, 80, 80, 91, 91, 98, 98, 108, 108, 110, 110, 118, 118, 127, 127, 131, 131, 145, 145, 148, 148, 167, 167, 173, 173, 175, 175, 182, 182, 198, 198, 201, 201, 208, 208, 211, 211, 230, 230, 248, 248, 252, 252, 263, 263, 286, 286, 303, 303, 312, 312, 329, 329, 341, 341, 348, 348, 410, 410, 412, 412, 434, 434, 550, 550, 579, 579, 596, 596, 620, 620, 640, 640, 654, 654, 694, 694, 702, 702], "q = (1/2, 0, 1/2)": [55, 55, 71, 71, 81, 81, 82, 82, 84, 84, 92, 92, 101, 101, 104, 104, 121, 121, 133, 133, 137, 137, 147, 147, 154, 154, 177, 177, 181, 181, 189, 189, 196, 196, 204, 204, 206, 206, 223, 223, 231, 231, 238, 238, 250, 250, 252, 252, 276, 276, 293, 293, 303, 303, 305, 305, 333, 333, 346, 346, 373, 373, 391, 391, 408, 408, 415, 415, 563, 563, 578, 578, 608, 608, 610, 610, 633, 633, 673, 673, 693, 693, 696, 696], "q = (1/2, 0, 0)": [57, 57, 68, 68, 78, 78, 82, 82, 85, 85, 96, 96, 101, 101, 116, 116, 121, 121, 134, 134, 137, 137, 147, 147, 165, 165, 173, 173, 182, 182, 184, 184, 190, 190, 199, 199, 203, 203, 223, 223, 234, 234, 238, 238, 247, 247, 257, 257, 276, 276, 288, 288, 301, 301, 309, 309, 336, 336, 347, 347, 370, 370, 391, 391, 403, 403, 421, 421, 564, 564, 576, 576, 610, 610, 614, 614, 629, 629, 677, 677, 687, 687, 699, 699], "q = (0, 1/2, 1/2)": [66, 66, 67, 67, 67, 67, 72, 72, 90, 90, 104, 104, 110, 110, 113, 113, 119, 119, 122, 122, 139, 139, 149, 149, 159, 159, 165, 165, 165, 165, 175, 175, 182, 182, 195, 195, 208, 208, 210, 210, 211, 211, 222, 222, 238, 238, 253, 253, 264, 264, 290, 290, 307, 307, 315, 315, 319, 319, 341, 341, 346, 346, 404, 404, 409, 409, 446, 446, 550, 550, 579, 579, 596, 596, 620, 620, 642, 642, 654, 654, 694, 694, 702, 702], "q = (1/2, 1/2, 0)": [74, 74, 78, 78, 83, 83, 85, 85, 94, 94, 99, 99, 103, 103, 108, 108, 125, 125, 134, 134, 145, 145, 148, 148, 164, 164, 169, 169, 182, 182, 183, 183, 197, 197, 197, 197, 211, 211, 216, 216, 227, 227, 236, 236, 256, 256, 259, 259, 286, 286, 286, 286, 305, 305, 311, 311, 323, 323, 335, 335, 375, 375, 398, 398, 401, 401, 412, 412, 576, 576, 580, 580, 604, 604, 610, 610, 649, 649, 658, 658, 686, 686, 695, 695], "q = (1/2, 1/2, 1/2)": [76, 76, 76, 76, 85, 85, 85, 85, 95, 95, 95, 95, 107, 107, 107, 107, 123, 123, 123, 123, 146, 146, 146, 146, 163, 163, 163, 163, 188, 188, 188, 188, 195, 195, 195, 195, 211, 211, 211, 211, 242, 242, 242, 242, 260, 260, 260, 260, 278, 278, 278, 278, 307, 307, 307, 307, 330, 330, 330, 330, 385, 385, 385, 385, 408, 408, 408, 408, 578, 578, 578, 578, 606, 606, 606, 606, 654, 654, 654, 654, 691, 691, 691, 691]}, "dispersion_cm-1": {"(ζ, 0, 0)": {"ζ = 0": [0, 0, 0, 65, 73, 75, 77, 81, 85, 89, 90, 92, 100, 106, 113, 115, 119, 121, 121, 122, 127, 134, 137, 140, 154, 157, 159, 163, 165, 167, 176, 184, 187, 187, 192, 196, 201, 202, 203, 210, 219, 222, 228, 243, 247, 248, 248, 260, 264, 268, 277, 284, 285, 306, 307, 326, 329, 330, 343, 344, 372, 376, 383, 393, 409, 426, 430, 432, 550, 558, 566, 572, 586, 607, 616, 617, 622, 631, 671, 686, 695, 695, 700, 709], "ζ = 1/4*": [32, 43, 66, 71, 72, 74, 77, 83, 85, 87, 91, 95, 102, 107, 110, 112, 118, 120, 126, 130, 136, 137, 143, 152, 153, 155, 167, 170, 175, 175, 182, 185, 189, 191, 198, 200, 203, 204, 209, 215, 220, 225, 231, 235, 240, 250, 258, 267, 268, 274, 279, 289, 293, 299, 306, 326, 327, 338, 338, 353, 366, 371, 386, 391, 409, 417, 424, 427, 559, 559, 571, 576, 596, 610, 610, 619, 626, 632, 673, 682, 690, 694, 700, 702], "ζ = 1/2": [57, 57, 68, 68, 78, 78, 82, 82, 85, 85, 96, 96, 101, 101, 116, 116, 121, 121, 134, 134, 137, 137, 147, 147, 165, 165, 173, 173, 182, 182, 184, 184, 190, 190, 199, 199, 203, 203, 223, 223, 234, 234, 238, 238, 247, 247, 257, 257, 276, 276, 288, 288, 301, 301, 309, 309, 336, 336, 347, 347, 370, 370, 391, 391, 403, 403, 421, 421, 564, 564, 576, 576, 610, 610, 614, 614, 629, 629, 677, 677, 687, 687, 699, 699]}, "(0, ζ, 0)": {"ζ = 0": [0, 0, 0, 65, 73, 74, 77, 81, 85, 90, 92, 93, 100, 106, 108, 113, 115, 119, 121, 122, 128, 130, 138, 140, 154, 159, 160, 162, 164, 176, 184, 187, 187, 188, 196, 199, 201, 203, 209, 210, 211, 220, 222, 230, 247, 248, 248, 260, 264, 268, 284, 285, 291, 304, 306, 320, 329, 330, 344, 352, 372, 376, 387, 399, 402, 420, 432, 442, 550, 553, 558, 586, 589, 608, 616, 622, 631, 631, 652, 672, 695, 695, 702, 706], "ζ = 1/4*": [27, 34, 54, 68, 71, 76, 76, 83, 86, 88, 95, 96, 100, 104, 111, 112, 116, 121, 124, 128, 129, 133, 136, 142, 156, 157, 158, 162, 164, 176, 181, 182, 187, 187, 196, 198, 203, 205, 206, 207, 209, 217, 224, 238, 239, 249, 251, 261, 261, 263, 284, 286, 299, 305, 307, 317, 324, 329, 345, 351, 357, 357, 397, 406, 409, 418, 432, 439, 550, 550, 568, 586, 589, 604, 620, 621, 629, 642, 650, 665, 694, 697, 700, 705], "ζ = 1/2": [52, 52, 63, 63, 74, 74, 80, 80, 91, 91, 98, 98, 108, 108, 110, 110, 118, 118, 127, 127, 131, 131, 145, 145, 148, 148, 167, 167, 173, 173, 175, 175, 182, 182, 198, 198, 201, 201, 208, 208, 211, 211, 230, 230, 248, 248, 252, 252, 263, 263, 286, 286, 303, 303, 312, 312, 329, 329, 341, 341, 348, 348, 410, 410, 412, 412, 434, 434, 550, 550, 579, 579, 596, 596, 620, 620, 640, 640, 654, 654, 694, 694, 702, 702]}, "(0, 0, ζ)": {"ζ = 0": [0, 0, 0, 65, 73, 74, 77, 81, 85, 89, 90, 92, 100, 106, 108, 113, 115, 119, 121, 127, 130, 130, 137, 140, 154, 157, 159, 162, 164, 167, 179, 184, 187, 188, 193, 196, 202, 203, 205, 209, 219, 220, 230, 246, 247, 248, 250, 260, 264, 264, 277, 284, 286, 304, 307, 317, 326, 330, 344, 352, 372, 374, 387, 393, 399, 409, 430, 474, 550, 553, 565, 566, 586, 607, 608, 617, 622, 631, 671, 687, 695, 700, 704, 706], "ζ = 1/4*": [24, 26, 47, 62, 67, 70, 73, 83, 84, 93, 93, 95, 101, 106, 106, 112, 116, 119, 122, 127, 127, 133, 135, 142, 153, 155, 160, 162, 167, 168, 178, 184, 188, 190, 192, 196, 204, 204, 208, 210, 219, 223, 224, 241, 245, 247, 252, 258, 258, 264, 281, 281, 294, 301, 310, 314, 327, 331, 348, 352, 364, 380, 382, 393, 395, 408, 442, 470, 551, 553, 565, 566, 588, 602, 612, 616, 624, 630, 674, 685, 696, 699, 704, 706], "ζ = 1/2": [46, 46, 49, 49, 71, 71, 83, 83, 88, 88, 96, 96, 101, 101, 104, 104, 119, 119, 122, 122, 126, 126, 146, 146, 152, 152, 159, 159, 174, 174, 177, 177, 190, 190, 194, 194, 205, 205, 212, 212, 217, 217, 232, 232, 245, 245, 252, 252, 260, 260, 284, 284, 298, 298, 311, 311, 330, 330, 352, 352, 366, 366, 388, 388, 402, 402, 458, 458, 552, 552, 566, 566, 594, 594, 614, 614, 627, 627, 679, 679, 697, 697, 705, 705]}}, "density_of_states": {"bin_width_cm-1": 40, "percent_of_modes": [0, 7, 14, 10, 12, 10, 7, 7, 6, 4, 5, 0, 0, 1, 4, 6, 3, 5]}, "mean_frequency_cm-1": 289, "mean_frequency_by_element_cm-1": {"Ba": 104, "Nd": 141, "Ga": 257, "O": 381}, "debye_temperature_of_the_mean_frequency_K": 555, "widest_gap_cm-1": 75, "branch_groups": [{"branches": 68, "range_cm-1": [0, 474], "kinetic_energy_percent": {"O": 49, "Ba": 18, "Nd": 18, "Ga": 15}}, {"branches": 16, "range_cm-1": [549, 709], "kinetic_energy_percent": {"O": 90}}], "zero_point_energy_meV_per_atom": 53.8, "vibrational_free_energy_meV_per_atom": {"50 K": 53, "100 K": 51, "200 K": 38, "298 K": 17, "600 K": -88, "1000 K": -283}, "vibrational_entropy_J_per_K_mol_atoms": {"50 K": 2.1, "100 K": 7.4, "200 K": 17.2, "298 K": 24.9, "600 K": 40.5, "1000 K": 52.8}, "isochoric_heat_capacity_J_per_K_mol_atoms": {"50 K": 4.6, "100 K": 10.8, "200 K": 17.5, "298 K": 20.6, "600 K": 23.6, "1000 K": 24.4}, "isochoric_specific_heat_at_298_K_J_per_g_K": 0.347, "mean_on_site_force_constant_N_per_m": {"Ba": 109, "Nd": 204, "Ga": 372, "O": 168}, "rms_displacement_along_one_axis_at_298_K_Å": {"Ba": 0.086, "Nd": 0.068, "Ga": 0.068, "O": 0.094}, "rms_displacement_along_one_axis_at_0_K_Å": {"Ba": 0.037, "Nd": 0.032, "Ga": 0.036, "O": 0.061}, "rms_displacement_by_axis_at_298_K_Å": {"Ba": {"a": 0.088, "b": 0.086, "c": 0.083}, "Nd": {"a": 0.067, "b": 0.07, "c": 0.067}, "Ga": {"a": 0.066, "b": 0.073, "c": 0.063}, "O": {"a": 0.092, "b": 0.097, "c": 0.092}}}, "structure": {"cell": {"a": 5.861, "b": 7.113, "c": 9.942}, "sites": [["Ba", "4a", 0.0058, 0.0797, 0.4211], ["Nd", "4a", 0.0136, 0.2476, 0.7996], ["Ga", "4a", 0.0134, 0.5347, 0.4172], ["O", "4a", 0.0009, 0.9017, 0.9227], ["O", "4a", 0.1648, 0.7504, 0.4707], ["O", "4a", 0.2436, 0.4469, 0.3036], ["O", "4a", 0.2445, 0.9859, 0.183]], "relaxed_in": "r²SCAN", "starting_structure": "a measured one from the Crystallography Open Database"}, "ground_state": {"method": "r²SCAN", "program": "our DFT code", "energy_above_hull_meV_per_atom": 0, "magnetic_order_without_4f_moments": "none"}, "notes_on_the_results": {"notes": ["The zone's boundary is listed only where a wave doubles the cell. The softest mode there has 41% of its kinetic energy on Ba, 30% on Nd, 16% on Ga and 13% on O, and moves the atoms mostly along b."]}, "run_times": {"this_property": ["Our DFT code, r²SCAN single point (28 atoms, 32 k-points): 76 s on 4 vCPUs (Intel Xeon).", "Our DFT code, r²SCAN single point, 190 runs: from 9 s (28 atoms, 32 k-points) to 1.7 min (56 atoms, 16 k-points) on 16 vCPUs, summing to 2.1 h.", "Our DFT code, r²SCAN DFPT permittivity and Born charges with their ground state (28 atoms, 24 k-points, 96-point k-mesh for the field's response in a reduced basis): 2.1 min on 16 vCPUs (AMD EPYC).", "phonopy, phonon spectrum and thermal properties from given force constants (28 atoms): 4 s on 4 vCPUs (AMD EPYC).", "phonopy, phonon density of states from given force constants (28 atoms): 2 s on 4 vCPUs (AMD EPYC).", "phonopy, phonon dispersion from given force constants (28 atoms): 2 s on 4 vCPUs (AMD EPYC).", "Together these used 35 vCPU-hours."]}}